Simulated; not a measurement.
{"formula": "La2Pd2Pt4P", "space_group": "I4/mmm", "property": "relaxed structure and formation energy", "method": {"name": "r²SCAN", "program": "our DFT code", "known_error": "On alloys and other crystals with few anions or none in our tests, it missed measured formation enthalpies by 0.05 eV per atom and volumes by 1.5% on average. Its competing phases and elements may have used any of our builds. Put on one zero, their energies agreed within 0.13 meV per atom in nine of ten, but about one magnetic run in fifty ended in another state."}, "notes": ["A learned potential took the relaxation's first steps, and DFT finished it. No distortion of lower symmetry was looked for, except any that an order of spins or orbitals brings, so the crystal may be unstable against one.", "The values with spin–orbit coupling rest on a further run, with no atom moved. All the others leave it out. In our tests on six compounds, our DFT code and VASP differed by 0.01 eV per atom on average in the coupling's effect on the formation energy.", "The hull is built from a list of measured and predicted phases of these elements, in the same method. Most of those were relaxed by a learned potential and then loosely by DFT, which in a few left the potential's cell as it was.", "In our tests the cohesive energies of 22 transition metals missed by 0.4 eV per atom on average, and a compound carries its elements' errors in proportion.", "The states at the Fermi level are averaged over about 0.1 eV.", "Our list of phases has no other structure of this formula, so none was compared."], "values": {"formation_energy_eV_per_atom": -0.964, "energy_above_hull_meV_per_atom": 90, "cohesive_energy_eV_per_atom": 5.65, "band_gap_eV": 0.0, "states_at_fermi_level_per_eV_per_atom": 0.39, "unenhanced_sommerfeld_coefficient_mJ_per_K2_per_mol_of_atoms": 0.91, "density_g_per_cm3": 12.74, "volume_Å3_per_atom": 18.85, "magnetic_order": "none", "formation_energy_with_spin_orbit_eV_per_atom": -0.923, "band_gap_with_spin_orbit_eV": 0.0, "states_at_fermi_level_with_spin_orbit_per_eV_per_atom": 0.37, "dimensions_of_bonding": 3, "is_polar": false, "nearest_neighbours_Å": {"Pt–P": 2.35, "Pd–P": 2.38, "La–Pt": 3.1}, "neighbours": {"La": "8 Pt at 3.10 Å and 4 Pd at 3.13 Å [cuboctahedron]", "Pd": "1 P at 2.38 Å, 4 Pt at 2.85 Å and 4 La at 3.13 Å", "Pt": "1 P at 2.35 Å, 2 Pd at 2.85 Å, 2 Pt at 2.92 Å and 4 La at 3.10 Å", "P": "4 Pt at 2.35 Å and 2 Pd at 2.38 Å [PPt₄Pd₂ octahedron]"}, "shortest_distances_of_other_pairs_Å": {"Pd–Pd": 3.95}, "lowest_mixture_of_other_formulas": [{"formula": "La2Pt8P", "space_group": "Amm2", "share_of_atoms": 0.398, "formation_energy_eV_per_atom": -1.026, "structure_is_by_analogy": true}, {"formula": "La2Pd8P", "space_group": "Amm2", "share_of_atoms": 0.306, "formation_energy_eV_per_atom": -0.81, "structure_is_from": "OQMD"}, {"formula": "La7Pt16", "space_group": "I-42m", "share_of_atoms": 0.155, "formation_energy_eV_per_atom": -1.148, "structure_is_by_analogy": true}, {"formula": "LaPtP", "space_group": "P6_3/mmc", "share_of_atoms": 0.141, "formation_energy_eV_per_atom": -1.553, "structure_is_from": "the Materials Project"}], "energy_above_that_mixture_meV_per_atom": 90}, "structure": {"cell": {"a": 6.246, "c": 8.698}, "sites": [["La", "4d", 0, 0.5, 0.25], ["Pd", "4e", 0, 0, 0.2731], ["Pt", "8h", 0.2666, 0.2666, 0], ["P", "2a", 0, 0, 0]], "relaxed_in": "r²SCAN", "before_relaxation": {"source": "a calculated one from the Alexandria database", "space_group": "I4/mmm", "cell": {"a": 6.285, "c": 8.717}, "sites": [["La", "4d", 0, 0.5, 0.25], ["Pd", "4e", 0, 0, 0.2728], ["Pt", "8h", 0.266, 0.266, 0], ["P", "2a", 0, 0, 0]]}}, "notes_on_the_results": {"notes": ["The formation energy is relative to double hcp La, fcc Pd (ferromagnetic in r²SCAN, unlike the real metal; the moments lower that metal by about 10 meV per Pd atom), fcc Pt and black P (measured enthalpies usually start from red P or else from white P, which lies higher).", "No lower state came from starting with parallel spins."]}, "run_times": {"relaxation_and_ground_state": ["The learned potential PET-MAD, first guess at the structure, which DFT may not use (9 atoms): 12 s on 4 vCPUs (AMD EPYC).", "Our DFT code, r²SCAN single point, 5 runs (9 atoms): from 7 s (192 k-points, light settings) to 14 s (8×8×8 k-mesh) on 4 vCPUs (AMD EPYC), summing to 56 s.", "Our DFT code, r²SCAN relaxation (9 atoms, 6×6×6 k-mesh, 5 steps): 18 s on 4 vCPUs (AMD EPYC).", "Our DFT code, r²SCAN relaxation (9 atoms, 8×8×8 k-mesh, 5 steps): 11 s on 16 vCPUs (AMD EPYC).", "Our DFT code, r²SCAN single point with band energies (9 atoms, 7×7×7 k-mesh, bands at 145 k-points): 10 s on 16 vCPUs (AMD EPYC).", "Our DFT code, r²SCAN single point with density of states (9 atoms, 5×5×5 k-mesh, 10×10×10 k-mesh for the density of states): 18 s on 4 vCPUs (AMD EPYC).", "Our DFT code, r²SCAN+SOC single point with density of states (9 atoms, 5×5×5 k-mesh, 10×10×10 k-mesh for the density of states): 18 s on 16 vCPUs (AMD EPYC).", "Together these used 17 vCPU-minutes."]}}